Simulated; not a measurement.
{"formula": "PbB4O7", "space_group": "Pmn2_1", "property": "relaxed structure and ground state", "method": {"name": "MS2", "program": "VASP 6.6.1", "in_general": "The crystal is relaxed with density functional theory in VASP, a plane-wave PAW code, using MS2, a meta-GGA functional, with spin. DFT starts from a learned potential's guess (PET-MAD or PET-OMat) where that lies near the starting structure, and from the starting structure too where the guess goes far. A few collinear magnetic orders are tried wherever a moment survives, and the relaxation keeps the starting symmetry unless such an order lowers it. All this is at 0 K, for perfectly ordered crystals, without zero-point energy, spin–orbit coupling, a Hubbard U or long-range dispersion forces. VASP gives the energies, forces and stresses, and our own optimiser moves the atoms and the cell, with the stress corrected for the finite cutoff. In our tests, runs on one structure settled in states up to 0.17 eV per atom apart, and volumes were up to 8% too small.", "caveats": ["Spin–orbit coupling, which is left out, may narrow this gap. In our tests on 186 insulators with lead, pooled over methods from PBE and r²SCAN to hybrids and G₀W₀, it took 0.3 eV off the gap in the median, and up to 1.4."]}, "values": {"volume_Å3_per_atom": 8.5, "density_g_per_cm3": 5.9, "formation_energy_eV_per_atom": -2.283, "band_gap_eV": 4.38, "least_direct_gap_eV": 5.09, "magnetic_order": "none"}, "structure": {"cell": {"a": 10.833, "b": 4.446, "c": 4.235}, "sites": [["Pb", "2a", 0, 0.1957, 0], ["B", "4b", 0.1221, 0.674, 0.4962], ["B", "4b", 0.2487, 0.8237, 0.9697], ["O", "2a", 0, 0.7652, 0.388], ["O", "4b", 0.1362, 0.7303, 0.8297], ["O", "4b", 0.1438, 0.3597, 0.4222], ["O", "4b", 0.2197, 0.8711, 0.3248]], "relaxed_in": "MS2", "starting_structure": "a measured one from the Crystallography Open Database", "before_relaxation": {"space_group": "Pmn2_1", "cell": {"a": 10.86, "b": 4.463, "c": 4.251}, "sites": [["Pb", "2a", 0, 0.1984, 0], ["B", "4b", 0.1224, 0.675, 0.4932], ["B", "4b", 0.2479, 0.82, 0.9652], ["O", "2a", 0, 0.765, 0.3842], ["O", "4b", 0.1361, 0.73, 0.8252], ["O", "4b", 0.1448, 0.362, 0.4182], ["O", "4b", 0.2195, 0.872, 0.3182]]}}, "measured": ["Measured at 293 K: a = 10.860 Å, b = 4.463 Å and c = 4.251 Å (Corker and Glazer, Acta Crystallographica B, 1996; COD 2101476). The relaxed volume is 1.0% smaller. In the measured cell, the relaxed fractional coordinates put every atom within 0.03 Å of its measured place."], "notes_on_the_results": {"notes": ["Relaxed PbB₄O₇: space group Pmn2_1, 24 atoms in the primitive cell, 8.50 Å³ per atom, 5.90 g/cm³", "Neighbours: Pb has 14 O at 2.48 to 3.14 Å [1 more O at 3.22 Å]. B1 and B2 have 4 O at 1.42 to 1.55 Å. O1 has 2 B at 1.46 Å (130° apart) and 1 Pb at 2.52 Å. O2 has 2 B at 1.42 and 1.44 Å (123° apart) and 2 Pb at 2.64 and 2.89 Å. O3 has 2 B at 1.44 and 1.45 Å (130° apart) and 2 Pb at 2.48 and 2.99 Å. O4 has 3 B (1 at 1.53 and 2 at 1.55 Å). The shortest Pb–B distance is 3.16 Å.", "Formation energy: −2.283 eV per atom, from fcc Pb (space group Fm-3m), α-rhombohedral B (space group R-3m) and O₂ molecules.", "Magnetism: no moments survive from a start with parallel spins.", "Band gap (MS2): 4.38 eV, indirect, from the zone-boundary point k = (0, 0.5, 0) to Γ. The least direct gap is 5.09 eV, at Γ. Spin–orbit coupling, which is left out, may narrow this gap. In our tests on 186 insulators with lead, pooled over methods from PBE and r²SCAN to hybrids and G₀W₀, it took 0.3 eV off the gap in the median, and up to 1.4. Here k is in the reciprocal axes of the conventional cell."]}, "run_times": {"this_calculation": ["VASP, MS2 single point, 2 runs (24 atoms): 5.8 min (24 k-points, spin-polarised, light settings) and 7.0 min (100 k-points) on 4 vCPUs (AMD EPYC).", "The learned potential PET-OMat, finite-difference Hessian to precondition DFT's relaxation (24 atoms): 12 s on 4 vCPUs (AMD EPYC).", "VASP, MS2 relaxation (24 atoms, 24 k-points, 3 steps): 8.3 min on 4 vCPUs (AMD EPYC).", "VASP, MS2 single point with band energies (24 atoms, 60 k-points, bands at 112 k-points): 5.8 min on 16 vCPUs (Intel Xeon).", "Together these used 3.0 vCPU-hours."]}}